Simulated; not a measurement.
{"formula": "MgPt6Sn", "space_group": "P4/mmm", "property": "orbital make-up of the electronic states", "method": {"name": "r²SCAN, with Löwdin's projections of the states", "program": "our DFT code", "known_error": "In our tests on 61 crystals, our DFT code and VASP agreed within 0.05 eV on a centre and 1 point on a share nine times in ten, but another choice of orbitals often changes a share by 10 to 60% of itself, and typically moves a centre by 0.1 eV, or by 0.3 for an early metal's d and 0.7 for a metal's p."}, "notes": ["Our DFT code projects the states on free atoms' orbitals, made orthogonal by Löwdin's method, and our own script averages over energy, so counts and shares are approximate.", "A shell's centre is the mean energy of the middle 80% of its filled states, over all its element's atoms, and its marks are the means around their 10% and 90% points. Its count includes its share of the bonds, so a formally empty shell has one too.", "Energies are from the Fermi level, and states are counted down to −12 eV, or −17 for Sn 5s and Sn 5p. A shell may have gaps between its marks, so its centre is a mean and needn't be a level. Weight in a distant band can pull a mark far out, and the centre too.", "Densities of states are of both spins, and are converged to about 5%, except beside narrow peaks and in dips. Those at the Fermi level are averaged over about 0.1 eV, so beside a steep edge they take in its tail.", "The rest of the states lies in shells that aren't named, such as most elements' outer s, or in no orbital, as between the atoms. Most metals' empty p shells aren't projected on, so their neighbours' counts and shares take in part of that weight.", "These states are calculated without spin–orbit coupling, which would split Pt 5d and Sn 5p."], "values": {"filled_shells": {"Pt 5d": {"electrons_per_atom": 9.0, "centre_eV": -3.3, "lower_mark_eV": -5.7, "upper_mark_eV": -1.1}, "Sn 5s": {"electrons_per_atom": 1.5, "centre_eV": -7.72, "lower_mark_eV": -10.7, "upper_mark_eV": -0.8}, "Sn 5p": {"electrons_per_atom": 2.5, "centre_eV": -5.2, "lower_mark_eV": -7.6, "upper_mark_eV": -1.6}}, "states_at_the_fermi_level_per_eV_per_atom": 0.74, "mean_states_per_eV_per_atom_in_ranges_from_the_fermi_level": {"−1.5 to 0 eV": 0.86, "−0.3 to 0 eV": 0.71, "0 to 0.3 eV": 0.58, "0 to 1.5 eV": 0.26}, "shares_at_the_fermi_level_percent": {"Pt 5d": 86, "Sn 5p": 3, "Sn 5s": 1, "the rest": 10}, "states_at_the_fermi_level_per_eV_per_atom_of_its_element": {"Pt 5d": 0.85, "Sn 5s": 0.073, "Sn 5p": 0.19}}, "structure": {"cell": {"a": 3.974, "c": 7.96}, "sites": [["Mg", "1a", 0, 0, 0], ["Pt", "1c", 0.5, 0.5, 0], ["Pt", "1d", 0.5, 0.5, 0.5], ["Pt", "4i", 0, 0.5, 0.2436], ["Sn", "1b", 0, 0, 0.5]], "relaxed_in": "r²SCAN", "starting_structure": "a calculated one from the Open Quantum Materials Database"}, "ground_state": {"method": "r²SCAN", "program": "our DFT code", "energy_above_hull_meV_per_atom": 0, "magnetic_order": "none"}, "notes_on_the_results": {"notes": ["Within 1.5 eV of the Fermi level the density of states, per eV and atom and averaged over about 0.1 eV, is highest (1.51) at the lower end of that range. Within 1.5 eV of the Fermi level it is lowest (0.094) at +0.70 eV."]}, "run_times": {"this_property": ["Our DFT code, r²SCAN single point with density of states (8 atoms, 405 k-points, 2,601-point k-mesh for the density of states): 20 s on 16 vCPUs (AMD EPYC)."]}}